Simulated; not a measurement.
{"formula": "GeSb2Te4", "space_group": "R3m", "property": "dielectric response", "method": {"name": "r²SCAN perturbation theory for the field, and r²SCAN+rVV10 finite displacements for the vibrations, at 0 K", "program": "dft", "known_error": "In our tests against measurements, in r²SCAN, electronic permittivities of main-group and closed-shell compounds were typically 4% too high (65 crystals), and static ones over 40 were from 6 to 130% too high, the largest worst (8, mostly measured at room temperature)."}, "notes": ["The indices and the reflectance, at normal incidence, hold well below the gap and above the vibrations, and the polarisability is by Clausius and Mossotti's relation. A single permittivity is a mean over directions, and the single index and the reflectance follow from the mean electronic permittivity. The principal indices are listed lowest first, and the birefringence is their spread.", "Tensors have x along a and y in the plane of a and b, and a Born tensor is that of the atom at its site's listed position, with a row for each direction of the field. An element's sites are numbered in the structure's order.", "The listed frequencies are harmonic, at Γ and transverse, with each degenerate set given once. Stability away from Γ wasn't calculated.", "The static permittivity is for a cell that keeps its shape, so it leaves out any part from a piezoelectric strain.", "The remaining notes are on the crystal's structure and ground state.", "Without spin–orbit coupling, a narrow gap in r²SCAN+rVV10 of a compound of Sb, Te, Hg or Tl can be too wide as well as too narrow.", "With spin–orbit coupling a gap in r²SCAN+rVV10 is usually too narrow, so it needn't be nearer the real one than the gap without."], "caution": "Some of these results are doubtful; see the notes after them.", "structure": {"cell": {"a": 4.223, "c": 42.779}, "sites": [["Ge", "3a", 0, 0, 0], ["Sb", "3a", 0, 0, 0.2422], ["Sb", "3a", 0, 0, 0.4816], ["Te", "3a", 0, 0, 0.1081], ["Te", "3a", 0, 0, 0.3663], ["Te", "3a", 0, 0, 0.6164], ["Te", "3a", 0, 0, 0.8624]], "relaxed_in": "r²SCAN+rVV10", "starting_structure": "a calculated one from the Materials Project"}, "values": {"static_permittivity": 96.6, "electronic_permittivity": 39.5, "ionic_permittivity": 57.0, "refractive_index": 6.29, "principal_refractive_indices": [4.902, 6.876, 6.876], "birefringence": 1.975, "reflectance_below_the_gap": 0.526, "electronic_polarisability_Å3_per_formula_unit": 48.8, "static_permittivity_tensor": [[131, 0, 0], [0, 131, 0], [0, 0, 27.7]], "electronic_permittivity_tensor": [[47.3, 0, 0], [0, 47.3, 0], [0, 0, 24.0]], "born_charges_e": [{"site": "Ge", "mean": 2.38, "tensor": [[3.34, 0, 0], [0, 3.34, 0], [0, 0, 0.47]]}, {"site": "Sb1", "mean": 7.31, "tensor": [[9.3, 0, 0], [0, 9.3, 0], [0, 0, 3.34]]}, {"site": "Sb2", "mean": 6.39, "tensor": [[8.27, 0, 0], [0, 8.27, 0], [0, 0, 2.65]]}, {"site": "Te1", "mean": -3.71, "tensor": [[-5.57, 0, 0], [0, -5.57, 0], [0, 0, 0.01]]}, {"site": "Te2", "mean": -3.29, "tensor": [[-4.33, 0, 0], [0, -4.33, 0], [0, 0, -1.2]]}, {"site": "Te3", "mean": -3.57, "tensor": [[-4.61, 0, 0], [0, -4.61, 0], [0, 0, -1.49]]}, {"site": "Te4", "mean": -5.52, "tensor": [[-6.4, 0, 0], [0, -6.4, 0], [0, 0, -3.77]]}], "infrared_active_frequencies_cm-1": [36, 48, 53, 69, 85, 101, 110, 116, 140, 162, 176, 187], "permittivity_that_each_adds": [7.43, 6.84, 0.14, 0.06, 39.6, 0.69, 0.38, 0.43, 0.87, 0.57, 0.01, 0.0], "other_optical_frequencies_cm-1": [], "highest_polar_longitudinal_frequency_cm-1": 187}, "measured": ["Measured on GeSb2Te4 (alloy, R-3m): highest zone-centre phonon 172.5 cm⁻¹ (film, Raman scattering at 633 nm).", "Measured on GeSb2Te4 (amorphous): refractive index 4.1 (film, at 650 nm).", "Measured on GeSb2Te4 (rock salt, Fm-3m): refractive index 3.6 (film, at 650 nm, metastable crystalline)."], "ground_state": {"method": "r²SCAN+rVV10", "program": "dft", "energy_above_hull_meV_per_atom": 17, "magnetic_order": "none"}, "notes_on_the_results": {"notes": ["The least direct gap is only 0.32 eV in r²SCAN, whose gaps are usually too narrow, so the electronic permittivity and the figures that follow from it may be too large. In our tests r²SCAN's ε∞ was 7% above measurement in GaAs, but 29% in Cu₂O, whose band edge has d states.", "Of the 57.0 that the ions add to the mean permittivity, 39.6 comes from the vibration at 85 cm⁻¹ (kinetic energy 50% Sb and 47% Te), 7.43 from that at 36 cm⁻¹ (54% Te, 26% Ge and 20% Sb) and 6.84 from that at 48 cm⁻¹ (53% Sb and 46% Te). The polar vibrations' mean frequency, weighted by what each adds and taken over inverse squares, is 63 cm⁻¹.", "The lowest optical vibration's kinetic energy is 54% Te, 26% Ge and 20% Sb, and the highest one's 62% Ge and 32% Te.", "Spin–orbit coupling closes the gap in r²SCAN+rVV10, so these values, which leave it out, may be far off.", "With so narrow a gap the electronic permittivity can be far off.", "The remaining notes are on the crystal's structure and ground state.", "The crystal's relaxation moved far from the starting structure.", "Another structure of this formula, one from Alexandria in space group R-3m, lies 9 meV per atom below the crystal."]}, "run_times": {"this_property": ["r²SCAN+rVV10 finite-difference Γ-point phonons with their ground state (7 atoms, 196 k-points): 57 s on 16 vCPUs (AMD EPYC).", "r²SCAN DFPT permittivity and Born charges with their ground state (7 atoms, 196 k-points, 3,136-point k-mesh for the density and further k-points of its own for the field's response): 3.6 min on 16 vCPUs (AMD EPYC).", "Together these used 73 vCPU-minutes."]}}